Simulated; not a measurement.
{"formula": "Ta2Nb5Co6", "space_group": "R-3m", "property": "magnetic ordering temperature, exchange couplings and magnons", "method": {"name": "r²SCAN linear response, with a classical Monte Carlo", "program": "The DFT code and UppASD 6.0.2"}, "notes": ["The spins are turned slightly, with all the electrons free to relax, and the energy is mapped on E = −Σ J e·e over pairs of unit vectors, so a positive J favours parallel spins.", "The model leaves out anisotropy, which can hold a collinear order against a small gain.", "The Curie–Weiss temperature is much rougher than an ordering temperature, and can have the wrong sign where couplings compete.", "A coupling's neighbours are the number of such pairs that an atom of its first site has, on average.", "The values leave out spin–orbit coupling.", "The remaining notes are on the crystal's structure and ground state.", "r²SCAN puts the magnetic metals Cr, Fe and Co too low in energy beside many of their compounds, so one that has been made can seem unstable, most of all where that element is among its competing phases.", "r²SCAN can give a metal moments that are too large, or that the real one lacks, and can choose the wrong order."], "caution": "Some of these results are doubtful; see the notes after them.", "structure": {"cell": {"a": 4.944, "c": 26.409}, "sites": [["Ta", "6c", 0, 0, 0.4496], ["Nb", "3a", 0, 0, 0], ["Nb", "6c", 0, 0, 0.1654], ["Nb", "6c", 0, 0, 0.3456], ["Co", "18h", 0.1628, 0.8372, 0.7454]], "relaxed_in": "r²SCAN", "starting_structure": "a calculated one, made by putting other elements into a structure from the Materials Project or the Crystallography Open Database and relaxing it with the learned potential PET-OMat"}, "values": {"neel_temperature_K": null, "mean_field_temperature_K": null, "curie_weiss_temperature_K": -110, "model_keeps_the_order": false, "magnon_bandwidth_meV": null, "mean_spins_with_what_they_induce_μB": {"Co": 0.95}, "chief_couplings": [{"pair": "Co–Co", "distance_Å": 2.42, "neighbours": 0.667, "spins": "parallel", "J_meV": 24.6}, {"pair": "Co–Co", "distance_Å": 2.42, "neighbours": 1.33, "spins": "opposed", "J_meV": -15.1}, {"pair": "Co–Co", "distance_Å": 2.53, "neighbours": 0.667, "spins": "parallel", "J_meV": 22.1}, {"pair": "Co–Co", "distance_Å": 2.53, "neighbours": 1.33, "spins": "opposed", "J_meV": -6.9}, {"pair": "Co–Co", "distance_Å": 4.28, "neighbours": 1.33, "spins": "parallel", "J_meV": 3.9}, {"pair": "Co–Co", "distance_Å": 4.28, "neighbours": 2.67, "spins": "opposed", "J_meV": 0.1}, {"pair": "Co–Co", "distance_Å": 4.41, "neighbours": 2, "spins": "33% opposed", "J_meV": -1.8}, {"pair": "Co–Co", "distance_Å": 4.94, "neighbours": 2.67, "spins": "parallel", "J_meV": -3.5}, {"pair": "Co–Co", "distance_Å": 4.94, "neighbours": 2, "spins": "parallel", "J_meV": -1.9}, {"pair": "Co–Co", "distance_Å": 4.94, "neighbours": 1.33, "spins": "parallel", "J_meV": -0.6}, {"pair": "Co–Co", "distance_Å": 5.08, "neighbours": 0.333, "spins": "opposed", "J_meV": -3.1}, {"pair": "Co–Co", "distance_Å": 5.08, "neighbours": 0.667, "spins": "opposed", "J_meV": -2.3}, {"pair": "Co–Co", "distance_Å": 5.26, "neighbours": 4, "spins": "33% opposed", "J_meV": -1.3}]}, "ground_state": {"method": "r²SCAN", "program": "dft", "energy_above_hull_meV_per_atom": 48, "magnetic_order": "antiferromagnetic"}, "notes_on_the_results": {"notes": ["In this calculation it is a metal.", "All of one atom's couplings add up to: Co +61.0 meV. In such a sum each counts as positive where it favours this order. The model fades them out between 12 and 24 Å, and each sum is of the faded ones, though the chief couplings are given whole. Couplings that aren't listed change these sums markedly. Pairs that the crystal's symmetry relates have different couplings in this order, which no Heisenberg model on a rigid lattice would give. One cause may be that the order strains the cell, so that the pairs' lengths differ from those listed by up to 0.08 Å. The couplings are therefore averaged for all but the magnons, and then add up to: Co −11.0 meV. In the model, parallel spins lie 8.7 meV per spin above this order, with the structure held.", "Cooled in UppASD, the model ends in a spiral or canted state, 17 meV per spin below this order. In that state the Co–Co pairs at 2.53 Å that are opposed in this order have a mean cosine of +0.72, and the Co–Co pairs at 4.94 Å that are parallel in this order have a mean cosine of −0.41.", "In a classical Monte Carlo (UppASD) the cooled state orders at 51 K, against 90 K in mean field. Since that state isn't the collinear order that was calculated, neither of its temperatures is given as a value. Couplings from small turns may not hold so far from the calculated order, so they suggest only that turning some spins would lower it. Moments this small change their size as they turn, which the model leaves out, so the temperatures may be wrong by a factor of two or more.", "The response is on a k-mesh of 500 points, with a smearing of 0.1 eV.", "A metal's distant couplings converge slowly. In our test on 142 metals of up to 16 atoms, by the force theorem, a k-mesh 1.5 times as fine, with the couplings faded out by 36 Å, changed the mean-field temperature by a median 1%. It changed those stiffnesses and magnon speeds that we would give as values by a median 3%, and one in ten by over 14%, and it reversed the order's stability against small turns in 9 of the metals.", "The remaining notes are on the crystal's structure and ground state.", "Another structure of this formula, one from OQMD in space group R-3m too but with its atoms arranged differently, lies 9 meV per atom below the crystal.", "In its magnetic order, a distortion strains the crystal by up to 1.7% and shifts atoms by up to 0.01 Å, which is averaged out in the structure that is given."]}, "run_times": {"this_property": ["r²SCAN single point (13 atoms, 100 k-points, spin-polarised, light settings): 27 s on 4 vCPUs (AMD EPYC).", "r²SCAN single point with exchange couplings (13 atoms, 500 k-points, spin-polarised): 11 min on 60 vCPUs (Intel Xeon).", "UppASD, classical Heisenberg Monte Carlo temperature scan with the model's ground state and spin waves (6 spins and 5,600 couplings per cell, supercells of some thousands of spins): 13 min on 4 vCPUs (AMD EPYC).", "Together these used 11 vCPU-hours."]}}